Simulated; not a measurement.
{"formula": "CdGeN2", "space_group": "I-42d", "property": "elastic stiffness", "method": {"name": "r²SCAN, from the stresses under strains of about 1% with the atoms relaxed, at 0 K", "program": "dft", "known_error": "In our tests of r²SCAN on semiconductors and insulators without moments, the bulk modulus was typically 6% from the measured one (167 crystals), and the shear modulus 4%, mostly too high (57)."}, "notes": ["The constants are the independent ones, in Voigt's notation, with x along a and y in the plane of a and b.", "The first three moduli are a polycrystal's, as Hill's means of Reuss's and Voigt's bounds, and they give the sound speeds and the Debye temperature. The hydrostatic bulk modulus is a single crystal's, in the limit of zero pressure. The minimum conductivity is Cahill's estimate of what vibrations alone would carry in the same solid fully disordered, at high temperature, and isn't the crystal's.", "An elastically stable crystal can still have unstable vibrations.", "The remaining notes are on the crystal's structure and ground state.", "The gap in r²SCAN is typically 20 to 30% too narrow, by our tests."], "structure": {"cell": {"a": 4.92, "c": 8.624}, "sites": [["Cd", "4a", 0, 0, 0], ["Ge", "4b", 0, 0, 0.5], ["N", "8d", 0.3186, 0.25, 0.125]], "relaxed_in": "r²SCAN", "starting_structure": "a calculated one from the Materials Project"}, "values": {"bulk_modulus_GPa": 163, "shear_modulus_GPa": 74.0, "young_modulus_GPa": 193, "poisson_ratio": 0.3, "elastically_stable": true, "elastic_constants_GPa": {"C11": 249, "C12": 122, "C13": 138, "C33": 187, "C44": 110, "C66": 95.3}, "density_g_per_cm3": 6.78, "hydrostatic_bulk_modulus_GPa": 162, "bulk_modulus_bounds_GPa": [162, 165], "shear_modulus_bounds_GPa": [65.9, 82.2], "universal_anisotropy_index": 1.3, "bulk_over_shear_modulus": 2.21, "young_moduli_along_x_y_z_GPa": [144, 144, 84.7], "linear_compressibilities_along_x_y_z_per_TPa": [1.57, 1.57, 3.03], "longitudinal_sound_speed_km_per_s": 6.22, "transverse_sound_speed_km_per_s": 3.3, "mean_sound_speed_km_per_s": 3.69, "debye_temperature_K": 467, "minimum_lattice_thermal_conductivity_W_per_m_K": 1.3}, "ground_state": {"method": "r²SCAN", "program": "dft", "energy_above_hull_meV_per_atom": 10, "magnetic_order": "none"}, "notes_on_the_results": {"notes": ["The remaining notes are on the crystal's structure and ground state.", "The crystal lies 10 meV per atom above another structure of this formula, one from the Materials Project in space group Pna2_1."]}, "run_times": {"this_property": ["r²SCAN relaxation in a fixed cell for the elastic constants, 2 runs (8 atoms, 200 k-points, 5 steps): 11 s each on 16 vCPUs (AMD EPYC).", "r²SCAN relaxation in a fixed cell for the elastic constants, 2 runs (8 atoms, 200 k-points, 4 steps): 19 to 22 s each on 4 vCPUs (AMD EPYC).", "Together these used 8.6 vCPU-minutes."]}}